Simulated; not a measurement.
{"material": "amorphous GeO₂ on GaN", "family": "amorphous insulators on GaN and silicon carbide", "design": {"channel": "GaN", "host": "Ge", "guest": null, "share": 0.3, "nitrogen": 0}, "what": "band alignment of amorphous GeO₂ on GaN(0001)", "method": "The line-up is the mean of 10 stacks in r²SCAN, and the insulator's edges are the median of 6 vibrating cells in dielectric-dependent PBE0. All were quenched with the learned potential PET-MAD. The channel's edges are HSE06's, with spin–orbit coupling. The code is our DFT code, but for the channel's lattice and spin–orbit shift and the permittivity, which are VASP's. The interfaces are abrupt, with no interlayer. A stack has a gap if r²SCAN gives it over 0.3 eV at its one k-point. The others are averaged in, and the barriers are unsound if they are the majority. The optical permittivity is from r²SCAN in VASP.", "check_against_measurements": {"summary": "Barriers for holes were compared with 18 photoemission values from three groups, mostly of simple oxides on GaN. A change of insulator within one group's values was 0.63 eV off, against 1.03 eV for predicting no change, but among the metal oxides alone it was hardly better than predicting no change. Barriers for electrons failed the same check (1.6 eV off, no better than no change), and oxynitrides, the interface's own dipole and the other properties are unchecked.", "properties": {"barrier for holes": {"bar": "missed, with an error in a change of 0.63 eV, where 0.5 was allowed and predicting no change gives 1.03", "least_change_taken_as_resolved": "0.65 eV"}}, "failed": {"barrier for electrons": "an error in a change of 1.63 eV, against a bar of 0.50 and 1.60 for predicting no change"}}, "known_limit": "Against 12 measured cases on GaN and SiC, ten of this method's conduction edges were within about 0.8 eV, as often high as low. MgO's was about 3 eV too low, and that of an oxide of Al and Ti 1.5 eV too high. So a change in the barrier for electrons between insulators was no better than predicting none.", "caveats": ["By our own rule, a cell is partly crystallised if its cations' strongest Bragg peak is over half a perfect crystal's. Glassy ones have 0.15 to 0.4 of it, and some lie between.", "The hybrid's gaps of these glasses can miss those of real films by about 2 eV either way. Silica's is 9.9 eV against a measured 8.9 (Afanas'ev and Stesmans, 2000), and MgO's barriers on GaN are 2.3 eV for holes and 0.1 for electrons, against a measured 1.2 and 2.8 (Supardan and colleagues, 2019)."], "percent_of_stacks_with_a_gap": 100.0, "channel_gap_ev": 3.154, "values": {"electron_barrier_ev": 1.081, "hole_barrier_ev": 2.41, "insulator_gap_ev": 6.645, "density_g_cm3": 3.559, "optical_permittivity": 2.553}, "standard_errors_of_sampling": {"electron_barrier_ev": 0.116, "hole_barrier_ev": 0.152, "insulator_gap_ev": 0.203, "density_g_cm3": 0.016, "optical_permittivity": 0.013}, "partly_crystallised_but_counted_with_the_rest": {"stacks": "0 of 10", "cells_of_the_glass": "0 of 6"}, "definitions": "The barrier for holes is the channel's valence edge less the insulator's, and that for electrons is the insulator's conduction edge less the channel's. By our own rule, the glass's valence edge passes over one filled level for every 20 anions, which in oxides usually puts it 0.2 to 0.7 eV under the highest, and with nitrogen can put it further. Its conduction edge passes over up to as many empty levels that are spread over fewer than ten atoms.", "run_times": ["r²SCAN and HSE06 on the channel's crystal in our DFT code (4 atoms): 11 s on 16 vCPUs (Intel Xeon).", "melt, quench and vibrations of the glass with PET-MAD, 6 runs (114 atoms): 2,234 to 2,953 s each on 4 vCPUs (AMD EPYC).", "r²SCAN relaxation of the glass in our DFT code, 6 runs (114 atoms): 148 to 634 s each on 16 vCPUs (AMD EPYC, Intel Xeon).", "levels of the glass in our DFT code, once with HSE06 and twice with dielectric-dependent PBE0, 6 runs (114 atoms): 408 to 4,064 s each on 16 vCPUs (AMD EPYC, Intel Xeon).", "melt and quench of the insulator on the channel with PET-MAD, 10 runs (297 atoms): 1,083 to 3,598 s each on 16 vCPUs (AMD EPYC).", "r²SCAN relaxation of the stack in our DFT code, 10 runs (387 atoms): 411 to 898 s each on 16 vCPUs (AMD EPYC, Intel Xeon)."]}